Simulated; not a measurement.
{"fragment": "cyclo[CH2CH2CH2CHCH2CH2CHCH]", "formula": "C8H13", "face": "Ru(0001)", "about": "Part of a network of reactions for the thermal atomic layer deposition of Ru on itself. The slab was cut from the crystal at rev-vdW-DF2's lattice (a = 2.711, c = 4.276 Å), and is 6.4 Å thick, with its lowest 50% of atoms held. In rev-vdW-DF2's tests of this slab with Cl, CO and an adatom, a finer k-mesh than the energies' moved an energy of adsorption by up to 0.01 eV (0.5%), a wider cell (where the site was the same) by 0.01 eV (0.6%), and more held layers by 0.07 eV (3.3%), where the percentages are of those energies' mean size.", "method": "Plane-wave PAW DFT. rev-vdW-DF2 made the structures and vibrations, from starts that learned potentials proposed, and r²SCAN+rVV10, optB88-vdW and RPBE are single points on those structures. optB88-vdW is close kin to rev-vdW-DF2, so their agreement shows little, and RPBE has no dispersion, so it binds large fragments too weakly. A star marks what is adsorbed. Each fragment is alone in its cell on a clean face, where a film that grows is crowded and rough. Energies are electronic, with no zero-point energy unless they say so. The slab is Ru64, with its lowest 32 atoms held, in a cell of 1.02 nm² by 25 Å, with a dipole correction. Its k-mesh is 2×2 shifted for structures and 3×3 shifted for energies, which are extrapolated from a Gaussian smearing of 0.2 eV. Each energy had a search for lower electronic states. rev-vdW-DF2's also tested for a magnet, and the other methods have spin only where it found one. Free molecules and solids were relaxed in rev-vdW-DF2 too, in cells and meshes of their own, and each method has one cutoff for them and the slab. Atoms count as bonded within 1.22 times the sum of their covalent radii plus 0.1 Å, and hollows of different stacking aren't told apart. Wavenumbers are with the slab held still, so by the reduced mass the stretch of a bond to one of its atoms is too low, by up to about half where that atom is much the lighter.", "search": "The learned potential PET-MAD relaxed 112 starts, which were made by docking it at random sites. It then tried 96 changes to the lowest. Another learned potential relaxed 144 more starts. DFT relaxed 5 of the proposed structures.", "known_errors": ["Against 9 binding energies of H, O and small molecules on Ru, Rh and Ir, derived from measurements, the mean absolute error was 0.33 eV (29% of the mean size) in rev-vdW-DF2, 0.49 (43%) in r²SCAN+rVV10, 0.33 (29%) in optB88-vdW and 0.29 (25%) in RPBE. In rev-vdW-DF2, all of them were too strong. RPBE's error is mostly that of NH₃ and two alkanes, which it binds too weakly or not at all. In rev-vdW-DF2, 7 differences between them of over 0.2 eV (0.61 on average) were 25% off, and 100% had the right sign. So rev-vdW-DF2 missed our pass mark (0.2 eV and 25%, with differences under 50% off and 85% right in sign). Trends between faces are barely tested. No measured case had a halogen, a precursor or a large ligand, or was on Mo or a compound.", "A random 75 early fragments were searched again, about three times as hard and from another seed. In rev-vdW-DF2 that found a state over 0.1 eV lower (3% of a mean formation energy) in 6 of them, by at most 0.8 eV. The larger ones among them had had about 50 to 65 starts on PET-MAD, where later ones have 112."], "first_starts_that_became_something_else_on_PET-MAD": {"[CH]1[CH2][CH2][CH]2[CH2][CH2][CH2][CH]12*": 8, "cyclo[CCH2CH2CHCH2CH2CH2CH]* + H*": 7, "cyclo[CCH2CH2CH2CH2CH2CH2CH]*": 4, "cyclo[CCH2CH2CH2CHCH2CH2CH]* + H*": 3, "others": 4}, "formation_energy_eV": {"reaction": "8 CH4(g) → cyclo[CH2CH2CH2CHCH2CH2CHCH]* + 9.5 H2(g)", "rev-vdW-DF2": 5.53, "r²SCAN+rVV10": 6.02, "optB88-vdW": 5.72, "RPBE": 8.88, "range": "3.35 eV, 51% of their mean size (0.49 eV without RPBE)", "signs": "agree"}, "in_rev-vdW-DF2": {"bonded": "C to 2 Ru (×3); H to 1 Ru (×3)", "bonds_to_the_slab_Å": {"C1–Ru(s)": [2.2, 2.33], "H2–Ru(s)": [1.91], "C3–Ru(s)": [2.18, 2.32], "H4–Ru(s)": [1.83], "C14–Ru(s)": [2.2, 2.33], "H15–Ru(s)": [1.81]}, "own_bonds_Å": {"C1–H2": 1.17, "C1–C3": 1.46, "C3–H4": 1.19, "C3–C5": 1.52, "C5–C8": 1.53, "C8–C11": 1.53, "C11–C14": 1.53, "C14–H15": 1.2, "C14–C16": 1.54, "C1–C19": 1.52, "C16–C19": 1.53}, "bader_charge_e": -0.5, "bader_charges_e": {"C1": -0.19, "C3": -0.21, "C5": 0.05, "C8": 0.05, "C11": 0.04, "C14": -0.21, "C16": 0.03, "C19": 0.05}, "work_function_eV": {"clean": 5.3, "with_it": 3.95}, "d_band_centre_of_the_bonded_atoms_when_clean_eV": -1.46, "largest_move_of_a_slab_atom_Å": 0.4, "wavenumbers_cm-1": "65 109 118 168 193 213 239 286 309 318 375 422 447 522 606 659 738 765 801 822 840 869 896 931 957 979 1030 1039 1057 1094 1129 1146 1174 1191 1201 1227 1247 1271 1285 1300 1309 1331 1346 1393 1409 1410 1423 1448 1484 1557 1972 2043 2240 2611 2791 2804 2880 2885 2888 2926 2948 2971 2977", "poses_and_their_eV_above_it_on_the_structures_mesh": [["C to 2 Ru (×3); H to 1 Ru (×3)", 0.0], ["C to 2 Ru (×3); H to 1 Ru (×3)", 0.05], ["C to 1 Ru; C to 2 Ru (×2); H to 1 Ru (×3)", 0.12], ["C to 1 Ru (×3); C to 2 Ru; H to 1 Ru (×3)", 0.24], ["C to 1 Ru (×3); H to 1 Ru (×2)", 0.28]], "structure_Å": "C1 0.00 0.00 2.02; H2 0.82 0.82 1.88; C3 0.59 -1.33 1.97; H4 1.77 -1.23 1.83; C5 0.45 -2.45 2.99; H6 0.73 -3.40 2.49; H7 1.22 -2.31 3.77; C8 -0.90 -2.64 3.69; H9 -0.85 -3.60 4.24; H10 -1.04 -1.87 4.47; C11 -2.14 -2.66 2.81; H12 -2.09 -3.57 2.14; H13 -3.02 -2.87 3.44; C14 -2.38 -1.38 2.01; H15 -3.55 -1.47 1.80; C16 -2.36 -0.10 2.87; H17 -2.91 -0.26 3.82; H18 -2.94 0.68 2.32; C19 -0.95 0.45 3.11; H20 -0.55 0.13 4.09; H21 -0.98 1.55 3.13; Ru(s) -0.90 -1.18 0.39; Ru(s) 0.47 1.11 0.03; Ru(s) 1.82 -1.31 0.00; Ru(s) -3.56 -1.29 0.00"}, "run_times": ["a search for a fragment's poses with the learned potential PET-MAD (85 atoms): 403 s on 16 vCPUs (AMD EPYC).", "relaxations with a learned potential, and not DFT (85 atoms): 15 s on one shared H100.", "rev-vdW-DF2 relaxation of a slab, 6 runs (64 to 85 atoms): 29 to 255 s each on 16 vCPUs (AMD EPYC, Intel Xeon).", "rev-vdW-DF2 single point on a slab, with a search for lower electronic states, 3 runs (64 to 85 atoms): 18 to 319 s each on 16 vCPUs (AMD EPYC).", "r²SCAN+rVV10 single point on a slab, with a search for lower electronic states, 2 runs (64 to 85 atoms): 115 to 478 s each on 16 vCPUs (AMD EPYC, Intel Xeon).", "optB88-vdW single point on a slab, with a search for lower electronic states, 2 runs (64 to 85 atoms): 35 to 57 s each on 16 vCPUs (AMD EPYC).", "RPBE single point on a slab, with a search for lower electronic states, 2 runs (64 to 85 atoms): 31 to 67 s each on 16 vCPUs (AMD EPYC).", "rev-vdW-DF2 force constants of an adsorbate by finite differences in the DFT code, 4 runs (85 atoms): 518 to 1,906 s each on 16 vCPUs (AMD EPYC, Intel Xeon)."]}